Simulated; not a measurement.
{"reaction": "ZrF2Cl2 → ZrF2Cl + Cl", "what": "Loss of Cl from dichlorodifluorozirconium as a radical, in the gas", "about": "Each species is calculated as one uncharged molecule in vacuum, in its lowest form found, whatever its form in a real solid, liquid or vapour. Molecules are chosen to fill series, and some have never been made.", "series": ["Loss of Cl from MF2Cl2 as a radical, in the gas", "Loss of Cl from ZrCl2Z2 as a radical, in the gas", "Loss of Cl from ZrClₙF₄₋ₙ as a radical, in the gas"], "method": {"program": "The DFT code, in Gaussian basis sets, with all electrons and scalar relativity (X2C).", "structures": "Shapes, conformers and spins were searched with the learned potential OrbMol-v2. The lowest few of each spin were then relaxed in PBE0-D3(BJ), which also gave the harmonic vibrations. That used x2c-TZVPPall on C and H, and the energies' basis on other atoms.", "energies": "Single points on those structures, each with a search for lower electronic states, in x2c-TZVPPall (quadruple zeta from K on) with added diffuse functions, and with no counterpoise correction. Open shells are unrestricted, and so is a singlet where that lowers it. Each species has the spin that is lowest in ωB97M-V, which is the main method. ωB97M(2) is a double hybrid. Its second-order term can fail badly for a partly filled d shell, above all in the first row.", "CCSD(T)": "On restricted Hartree–Fock orbitals, in x2c-TZVPPall, plus MP2's change on going to x2c-QZVPPall with added diffuse functions. Hf to Hg instead have cc-pwCVTZ-PP and cc-pwCVQZ-PP, with core potentials. The valence is correlated, with any shells just under it, and the rest is frozen. It isn't extrapolated to a complete basis.", "thermal_terms": "An ideal gas at 1 bar, of rigid rotors with PBE0-D3(BJ)'s unscaled harmonic vibrations. The entropy of modes under about 100 cm⁻¹ is damped by Grimme's formula. Only one conformer counts, so entropies and free energies of floppy molecules are rough. All the methods share these terms, and the spin–orbit shift.", "charges_and_bond_orders": "Intrinsic charges and spin populations come from the DFT code's own form of intrinsic atomic orbitals, and bond orders are Wiberg–Mayer indices in similar orbitals.", "spin_orbit_coupling": "Its shift is that of self-consistent two-component PBE0, in a triple-zeta basis with spin–orbit core potentials on heavy atoms. A light degenerate radical has its first-order lowering instead, and a free F, Cl or Br atom has its hydride's shift plus that lowering (an atom's from the DFT code's built-in PBE atom)."}, "check_against_measurements": "This reaction counts as unchecked, as the check had too few cases like it. On 30 measured transition metals' bond enthalpies (nearly all to F, Cl or methyl, and none of them to Zr or Hf), ωB97M-V is off by a mean of 18 kJ/mol (4.8%), and passes the marks that were set beforehand.", "check_of_the_search": "Of 139 random reactions that were searched again, with 2.5 times the effort and other random starts, 0 of 263 species and 2 of 32 saddles came out over 4 kJ/mol lower. The largest fall in a barrier was 41 kJ/mol (13%). The reaction enthalpies moved by a mean of 0.1 kJ/mol (0.04%). That leaves out 1 whose repeat hadn't ended.", "products_less_reactants": {"enthalpy_at_298_K_kJ_per_mol": {"ωB97M-V": 486.8, "PBE0-D3(BJ)": 483.7, "r²SCAN-D4": 491.5, "ωB97M(2)": 484.5, "CCSD(T)": 481.6}, "agreement": "The 5 values agree on its sign. They span 10 kJ/mol, or 2% of ωB97M-V's.", "its_parts_kJ_per_mol": {"ωB97M-V electronic energy": 493.0, "spin–orbit shift": -3.7, "PBE0-D3(BJ) zero-point energy": -4.9, "heating to 298 K": 2.4}, "PBE0-D3(BJ)_entropy_at_298_K_J_per_mol_K": 138, "ωB97M-V_Gibbs_energy_at_1_bar_kJ_per_mol": {"298 K": 446, "500 K": 418, "700 K": 391}, "D3(BJ)_dispersion's_part_of_PBE0's_value_kJ_per_mol": 5.6}, "the_broken_bond_in_PBE0-D3(BJ)": {"ligand": "Cl", "distances_Å": {"Zr–Cl": 2.332}, "bond_order": 1.01, "relaxed_force_constant_N_per_m": 244, "ligand's_intrinsic_charge_e": -0.36, "ligand's_Bader_charge_e": -0.62, "electronic_energy_to_part_the_unrelaxed_fragments_kJ_per_mol": 512, "their_relaxation_afterwards_kJ_per_mol": {"the rest": -23, "the ligand": 0}}, "ceilings_on_the_rate": {"method": "A rough ceiling, as no path was searched: the equilibrium constant, times the rate at which the two products would rejoin if every collision of hard spheres 5 Å across did so, and at most kT/h. A barrier to rejoining, a change of spin or the need to line up makes the real rate lower, perhaps by powers of ten. It's the forward rate alone, in the high-pressure limit, so a small molecule at a reactor's pressure can be far slower, and a surface far faster. The rates aren't checked against measurements, and an error of 10 kJ/mol changes one 8-fold at 300 °C. The methods share their entropies, whose error can be tenfold too, and isn't in the spread.", "200 °C": {"log10_of_the_rate_per_s": {"ωB97M-V": -36.7, "PBE0-D3(BJ)": -36.4, "r²SCAN-D4": -37.2, "ωB97M(2)": -36.5, "CCSD(T)": -36.1}, "spread_across_methods_in_powers_of_ten": 1.1, "in_ωB97M-V": {"set_by": "the products' parting", "ΔH_kJ_per_mol": 487, "log10_of_the_prefactor_of_exp(−ΔH/RT)_per_s": 17.0}}, "300 °C": {"log10_of_the_rate_per_s": {"ωB97M-V": -27.4, "PBE0-D3(BJ)": -27.1, "r²SCAN-D4": -27.8, "ωB97M(2)": -27.2, "CCSD(T)": -26.9}, "spread_across_methods_in_powers_of_ten": 0.9, "in_ωB97M-V": {"set_by": "the products' parting", "ΔH_kJ_per_mol": 487, "log10_of_the_prefactor_of_exp(−ΔH/RT)_per_s": 17.0}}, "400 °C": {"log10_of_the_rate_per_s": {"ωB97M-V": -20.8, "PBE0-D3(BJ)": -20.6, "r²SCAN-D4": -21.2, "ωB97M(2)": -20.6, "CCSD(T)": -20.4}, "spread_across_methods_in_powers_of_ten": 0.8, "in_ωB97M-V": {"set_by": "the products' parting", "ΔH_kJ_per_mol": 487, "log10_of_the_prefactor_of_exp(−ΔH/RT)_per_s": 16.9}}}, "species": [{"species": "ZrF2Cl2", "name": "dichlorodifluorozirconium", "formula": "Cl2F2Zr", "spin": "singlet", "starts_relaxed": {"by the learned potential": 16, "by DFT, until clearly higher": 3}, "in_PBE0-D3(BJ)": {"bonds_to_the_centre": [{"ligand": "F", "count": 2, "distances_Å": {"Zr–F": 1.878}, "bond_order": 0.88, "relaxed_force_constant_N_per_m": 421, "ligand's_intrinsic_charge_e": -0.46}, {"ligand": "Cl", "count": 2, "distances_Å": {"Zr–Cl": 2.332}, "bond_order": 1.01, "relaxed_force_constant_N_per_m": 244, "ligand's_intrinsic_charge_e": -0.36}], "angles_degrees": {"Cl–Zr–Cl": [110], "Cl–Zr–F": [109, 110], "F–Zr–F": [109]}, "centre's_charge_e": {"intrinsic": 1.65, "Bader": 2.59}, "dipole_moment_D": 0.07, "highest_filled_level_eV": -9.78, "orbital_gap_eV": 7.57, "zero_point_energy_kJ_per_mol": 17.2, "entropy_at_298_K_J_per_mol_K": 359, "strongest_harmonic_infrared_bands_[cm⁻¹,km/mol]": [[125, 10], [153, 10], [400, 41], [427, 146], [686, 309]], "atoms_Å": "Zr 0.000 0.000 0.000; F -0.221 1.344 -1.293; F 0.970 0.710 1.443; Cl 1.182 -1.783 -0.929; Cl -2.092 -0.718 0.740"}}, {"species": "ZrF2Cl", "name": "chlorodifluorozirconium", "formula": "ClF2Zr", "spin": "doublet", "⟨S²⟩_in_ωB97M-V": 0.751, "starts_relaxed": {"by the learned potential": 16, "by DFT, until clearly higher": 5}, "in_PBE0-D3(BJ)": {"bonds_to_the_centre": [{"ligand": "F", "count": 2, "distances_Å": {"Zr–F": 1.893}, "bond_order": 0.86, "relaxed_force_constant_N_per_m": 395, "ligand's_intrinsic_charge_e": -0.49}, {"ligand": "Cl", "count": 1, "distances_Å": {"Zr–Cl": 2.345}, "bond_order": 0.98, "relaxed_force_constant_N_per_m": 228, "ligand's_intrinsic_charge_e": -0.41}], "angles_degrees": {"Cl–Zr–F": [120], "F–Zr–F": [119]}, "centre's_charge_e": {"intrinsic": 1.39, "Bader": 2.1}, "centre's_intrinsic_spin_population": 1.03, "dipole_moment_D": 0.34, "highest_filled_level_eV": -6.04, "orbital_gap_eV": 3.64, "zero_point_energy_kJ_per_mol": 12.3, "entropy_at_298_K_J_per_mol_K": 331, "strongest_harmonic_infrared_bands_[cm⁻¹,km/mol]": [[115, 5], [157, 6], [397, 64], [656, 112], [673, 194]], "atoms_Å": "Zr 0.000 0.000 0.000; F 0.865 -1.107 -1.269; F -0.012 1.875 -0.260; Cl -1.046 -0.945 1.874"}}, {"species": "Cl", "name": "chlorine atom", "formula": "Cl", "smiles": "[Cl]", "spin": "doublet", "⟨S²⟩_in_ωB97M-V": 0.752}], "run_times": ["search over shapes, conformers and spins, with the learned potential OrbMol-v2, 2 runs (4 to 5 atoms): 12 to 16 s each on 4 vCPUs (AMD EPYC).", "PBE0-D3(BJ) relaxations and vibrations, in the DFT code, 3 runs (1 to 5 atoms): 5 to 577 s each on 4 vCPUs (AMD EPYC, Intel Xeon).", "single points in four functionals, with PBE0's charges and bond orders, in the DFT code, 3 runs (1 to 5 atoms): 7 to 80 s each on 4 vCPUs (AMD EPYC, Intel Xeon).", "PBE0 single points without and with spin–orbit coupling, in the DFT code, 3 runs (2 to 5 atoms): 3 to 40 s each on 4 vCPUs (AMD EPYC).", "CCSD(T) in a triple-zeta basis, and MP2 in a quadruple-zeta one, in the DFT code, 2 runs (4 to 5 atoms): 39 to 103 s each on 8 vCPUs (AMD EPYC).", "CCSD(T) in a triple-zeta basis, and MP2 in a quadruple-zeta one, in the DFT code (1 atoms): 4 s on 4 vCPUs (AMD EPYC).", "PBE0-D3(BJ) single points of the two unrelaxed fragments, in the DFT code (4 atoms): 12 s on 4 vCPUs (AMD EPYC)."]}